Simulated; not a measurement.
{"formula": "FeO3", "space_group": "C2/m", "property": "effective masses", "method": {"name": "r²SCAN+U+rVV10 without spin–orbit coupling or phonons, as the bare bands' conductivity masses, averaged over each edge's carriers at 300 K", "program": "The DFT code and BoltzTraP2 26.3.1", "known_error": "We have no test on magnets, whose masses depend strongly on the functional and the U."}, "notes": ["A carrier's mass is the harmonic mean over directions.", "The distance to the next band is the least at one k-point, among the states within 0.1 eV of the edge.", "The masses are averaged over magnetic domains.", "The moments are held in their order, which a real crystal may have lost at 300 K. Another order, even of nearly the same energy, can halve or double a heavy mass.", "Values are capped at 50 mₑ. A heavier mass is only rough, and the interpolation's noise can make it far too light.", "These masses can depend strongly on the U, and with the same U two codes differed by a quarter in one of our tests. Real carriers in such a crystal may hop as small polarons, which are left out.", "The remaining notes are on the crystal's structure and ground state.", "In our tests on oxides, the gap in r²SCAN with a U missed measured ones by 0.5 eV on average, and was about as often too wide as too narrow.", "r²SCAN+U+rVV10 can choose the wrong magnetic order, or give one to a crystal that really has none."], "caution": "The crystal's structure or ground state is in some doubt; see the notes after the results.", "structure": {"cell": {"a": 15.764, "b": 2.748, "c": 5.371, "beta": 107.44}, "sites": [["Fe", "4i", 0.1883, 0, 0.2762], ["O", "4i", 0.0161, 0, 0.117], ["O", "4i", 0.3202, 0, 0.4945], ["O", "4i", 0.3244, 0, 0.9471]], "relaxed_in": "r²SCAN+U+rVV10 (U = 2.5 eV on Fe)", "starting_structure": "a calculated one from the Alexandria database"}, "values": {"electron_mass_mₑ": 2.1, "electron_masses_by_direction_mₑ": {"along b": 0.79, "at 8° from the normal to the ab plane": 10, "at 8° from a": 20}, "electron_density_of_states_mass_mₑ": 5.5, "effective_density_of_conduction_states_at_300_K_per_cm3": 3.2e+20, "distance_to_the_next_conduction_band_of_its_spin_eV": 0.08, "hole_mass_mₑ": 2.8, "hole_masses_by_direction_mₑ": {"along c": 1.3, "along b": 3.3, "normal to the bc plane": "over 50"}, "hole_density_of_states_mass_mₑ": 6.8, "effective_density_of_valence_states_at_300_K_per_cm3": 4.4e+20, "distance_to_the_next_valence_band_of_its_spin_eV": 0.04}, "ground_state": {"method": "r²SCAN+U+rVV10", "program": "dft", "energy_above_hull_meV_per_atom": 282, "magnetic_order": "antiferromagnetic"}, "notes_on_the_results": {"notes": ["Holes: 1.31 mₑ along c, 3.27 along b and 110 normal to the bc plane, with a harmonic mean of 2.78. Their density-of-states mass, with all bands and valleys, is 6.76 mₑ. At the edge's own wavevector, the next band of its spin lies 0.15 eV lower. Among the states within 0.1 eV of the edge, that vertical distance falls to about 0.04 eV.", "The magnetic cell is twice as large as the crystal's primitive cell. That folds the bands, so the next band can be the same one, brought from another wavevector.", "The remaining notes are on the crystal's structure and ground state.", "The crystal holds O₂ or O₃ units that are hardly reduced. They gain from oxygen's fitted energy without having reacted, so it looks more stable than it is.", "In its magnetic order, a distortion strains the crystal by up to 0.4% and shifts atoms by up to 0.01 Å, which is averaged out in the structure that is given."]}, "run_times": {"this_property": ["r²SCAN+U+rVV10 single point with band energies, 6 runs (16 atoms, 240 k-points, spin-polarised): from 20 s (bands at 2 k-points) to 1.7 min (bands at 141 k-points) on 16 vCPUs (Intel Xeon), summing to 5.2 min.", "BoltzTraP2, band interpolation and Boltzmann transport (16 atoms, 16 bands, 676 irreducible k-points): 23 s on 4 vCPUs (AMD EPYC).", "Together these used 85 vCPU-minutes."]}}